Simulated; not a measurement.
{"fragment": "cyclo[CH2CH2CH2CHCH]", "formula": "C5H8", "face": "HfN(100)", "about": "Part of a network of reactions for the thermal atomic layer deposition of HfN on itself. The slab was cut from the crystal at rev-vdW-DF2's lattice (a = 4.529 Å), and is 6.9 Å thick, with its lowest 50% of atoms held and Hf and N outermost. In rev-vdW-DF2 it had the lowest surface energy of 6 endings with the film's own formula, of 6 low-index faces that aren't polar, each in its smallest cell. In rev-vdW-DF2's tests of this slab with Cl, CO and an adatom, a finer k-mesh than the energies' moved an energy of adsorption by up to 0.02 eV (1.1%), a wider cell (where the site was the same) by 0.01 eV (0.6%), and more held layers by 0.07 eV (3.0%), where the percentages are of those energies' mean size. Its low work function can bring the program's warning of density in the vacuum, but 7.5 Å more vacuum moved the energies of NH₃, NH₂ and Br by at most 0.001 eV (0.1% of their binding). Vibrations are taken on a rigid slab, so by the reduced mass the stretch of a bond to one of its N, other than H's, can be a quarter or more too low.", "method": "Plane-wave PAW DFT. rev-vdW-DF2 made the structures and vibrations, from starts that learned potentials proposed, and r²SCAN+rVV10, optB88-vdW and RPBE are single points on those structures. optB88-vdW is close kin to rev-vdW-DF2, so their agreement shows little, and RPBE has no dispersion, so it binds large fragments too weakly. A star marks what is adsorbed. Each fragment is alone in its cell on a clean face, where a film that grows is crowded and rough. Energies are electronic, with no zero-point energy unless they say so. The slab is Hf40N40, with its lowest 40 atoms held, in a cell of 1.03 nm² by 25 Å, with a dipole correction. Its k-mesh is 2×2 shifted for structures and 3×3 for energies, which are extrapolated from a Gaussian smearing of 0.2 eV. Each energy had a search for lower electronic states. rev-vdW-DF2's also tested for a magnet, and the other methods have spin only where it found one. Free molecules and solids were relaxed in rev-vdW-DF2 too, in cells and meshes of their own, and each method has one cutoff for them and the slab. Atoms count as bonded within 1.22 times the sum of their covalent radii plus 0.1 Å, and hollows of different stacking aren't told apart. Wavenumbers are with the slab held still, so by the reduced mass the stretch of a bond to one of its atoms is too low, by up to about half where that atom is much the lighter.", "search": "The learned potential PET-MAD relaxed 112 starts, which were made by docking it at random sites. It then tried 96 changes to the lowest. Another learned potential relaxed 144 more starts. DFT relaxed 5 of the proposed structures.", "known_errors": ["Against 9 binding energies of H, O and small molecules on Ru, Rh and Ir, derived from measurements, the mean absolute error was 0.33 eV (29% of the mean size) in rev-vdW-DF2, 0.49 (43%) in r²SCAN+rVV10, 0.33 (29%) in optB88-vdW and 0.29 (25%) in RPBE. In rev-vdW-DF2, all of them were too strong. RPBE's error is mostly that of NH₃ and two alkanes, which it binds too weakly or not at all. In rev-vdW-DF2, 7 differences between them of over 0.2 eV (0.61 on average) were 25% off, and 100% had the right sign. So rev-vdW-DF2 missed our pass mark (0.2 eV and 25%, with differences under 50% off and 85% right in sign). Trends between faces are barely tested. No measured case had a halogen, a precursor or a large ligand, or was on Mo or a compound.", "A random 75 early fragments were searched again, about three times as hard and from another seed. In rev-vdW-DF2 that found a state over 0.1 eV lower (3% of a mean formation energy) in 6 of them, by at most 0.8 eV. The larger ones among them had had about 50 to 65 starts on PET-MAD, where later ones have 112."], "adsorption_energy_eV": {"reaction": "cyclo[CH2CH2CH2CHCH](g) → cyclo[CH2CH2CH2CHCH]*", "rev-vdW-DF2": -1.11, "r²SCAN+rVV10": -1.61, "optB88-vdW": -1.32, "RPBE": -0.15, "range": "1.46 eV, 139% of their mean size (0.50 eV without RPBE)", "signs": "agree"}, "formation_energy_eV": {"reaction": "5 CH4(g) → cyclo[CH2CH2CH2CHCH]* + 6 H2(g)", "rev-vdW-DF2": 3.7, "r²SCAN+rVV10": 3.82, "optB88-vdW": 3.48, "RPBE": 5.22, "range": "1.74 eV, 43% of their mean size (0.34 eV without RPBE)", "signs": "agree"}, "desorption": {"about": "Whole, by detailed balance with an ideal gas, assuming that every collision sticks with no barrier, on 15 sites a nm². It may react sooner. The adsorbate's atoms vibrate harmonically on a rigid slab, with imaginary modes and those under 50 cm⁻¹ raised to that, which understates the entropy of what is loosely bound.", "°C": [200, 300, 400], "rev-vdW-DF2_zero_point_change_on_adsorbing_eV": -0.08, "free_energy_of_adsorption_at_10_Pa_eV": {"rev-vdW-DF2": [0.17, 0.44, 0.72], "r²SCAN+rVV10": [-0.34, -0.06, 0.21], "optB88-vdW": [-0.04, 0.23, 0.51]}, "log10_rate_constant_per_s": {"rev-vdW-DF2": [5.8, 7.8, 9.3], "r²SCAN+rVV10": [0.4, 3.4, 5.5], "optB88-vdW": [3.5, 6.0, 7.7], "range": [5.4, 4.4, 3.8]}, "unbound_at_this_structure_or_too_weakly_bound_for_a_rate_in": ["RPBE"]}, "in_rev-vdW-DF2": {"bonded": "C to 1 Hf (×2)", "bonds_to_the_slab_Å": {"C1–Hf(s)": [2.31], "C3–Hf(s)": [2.31]}, "own_bonds_Å": {"C1–C3": 1.6, "C3–C5": 1.54, "C5–C8": 1.53, "C1–C11": 1.54, "C8–C11": 1.53}, "bader_charge_e": -1.12, "bader_charges_e": {"C1": -0.4, "C3": -0.4, "C5": 0.05, "C8": 0.04, "C11": 0.05}, "work_function_eV": {"clean": 2.87, "with_it": 3.18}, "d_band_centre_of_the_bonded_atoms_when_clean_eV": 1.44, "largest_move_of_a_slab_atom_Å": 0.23, "wavenumbers_cm-1": "78 101 126 174 183 271 370 427 554 633 780 803 849 872 879 891 963 970 978 982 1108 1125 1174 1213 1214 1231 1236 1263 1363 1372 1424 2574 2592 2833 2862 2922 2959 2961 2967", "poses_and_their_eV_above_it_on_the_structures_mesh": [["C to 1 Hf (×2)", 0.0], ["C to 1 Hf (×2)", 0.08], ["C to 2 Hf; C to 1 Hf", 0.1], ["C to 1 Hf (×2)", 0.3]], "structure_Å": "C1 0.00 0.00 2.23; H2 -0.59 0.66 2.90; C3 1.51 0.50 2.23; H4 1.59 1.39 2.90; C5 2.31 -0.63 2.90; H6 2.73 -1.37 2.15; H7 3.20 -0.28 3.46; C8 1.31 -1.41 3.77; H9 1.65 -2.43 4.04; H10 1.12 -0.85 4.70; C11 0.04 -1.39 2.90; H12 -0.88 -1.63 3.45; H13 0.15 -2.23 2.15; Hf(s) -0.86 0.05 0.09; Hf(s) 2.17 1.06 0.09"}, "run_times": ["a search for a fragment's poses with the learned potential PET-MAD (93 atoms): 559 s on 16 vCPUs (AMD EPYC).", "relaxations with a learned potential, and not DFT (93 atoms): 24 s on one shared H100.", "rev-vdW-DF2 relaxation of a slab, 6 runs (80 to 93 atoms): 41 to 604 s each on 16 vCPUs (AMD EPYC, Intel Xeon).", "rev-vdW-DF2 single point on a slab, with a search for lower electronic states, 3 runs (80 to 93 atoms): 50 to 641 s each on 16 vCPUs (AMD EPYC, Intel Xeon).", "r²SCAN+rVV10 single point on a slab, with a search for lower electronic states, 2 runs (80 to 93 atoms): 185 to 599 s each on 16 vCPUs (AMD EPYC, Intel Xeon).", "optB88-vdW single point on a slab, with a search for lower electronic states, 2 runs (80 to 93 atoms): 68 to 101 s each on 16 vCPUs (AMD EPYC, Intel Xeon).", "RPBE single point on a slab, with a search for lower electronic states, 2 runs (80 to 93 atoms): 60 to 72 s each on 16 vCPUs (AMD EPYC, Intel Xeon).", "rev-vdW-DF2 force constants of an adsorbate by finite differences in the DFT code, 3 runs (93 atoms): 514 to 1,081 s each on 16 vCPUs (AMD EPYC, Intel Xeon)."]}